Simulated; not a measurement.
{"material": "amorphous C₅₃Si₄₇ at 2.746 g/cm³", "family": "covalent amorphous films", "design": {"base": "C", "second": "Si", "second_percent": 47, "third": null, "third_percent": 0, "fourth": null, "fourth_percent": 0, "packing": 105}, "nominal_atomic_percent": {"C": 53.0, "Si": 47.0}, "method": "One cell of this glass, which learned potentials quenched from the melt and DFT then relaxed. One cell's values scatter about the glass's. Springs hindered gas molecules from forming while it was hot, and where there is Si they also hinder any O from bonding to C or H. The density is an input. So fast a quench leaves far more dangling bonds than a real film has, and the composition may really crystallise or unmix. VASP then calculated the cells in r²SCAN+rVV10 at one k-point, without spin. A cell counts as relaxed if no force is over 0.15 eV/Å. A learned potential proposes how the ions follow a strain or a field, and directions in which it slides are pinned. That can leave one cell's modulus a fifth too high. The moduli are Voigt's averages, an upper bound. Neighbours are counted within 0.4 Å of the sum of their covalent radii but not across four-membered rings, and their means are over the atoms other than hydrogen. The mean bond length averages each kind of bond's median, and leaves out bonds to hydrogen. The formation energy is from the elements' crystals and molecules, whose runs had their own cutoff and k-meshes, with no correction. The electrons' responses are plain r²SCAN's. The spectrum is of independent electrons on a finer mesh, with the empty bands raised by HSE06's shift. The index is at 633 nm, from ε∞ in a finite field, with that spectrum's dispersion. A defect's absorption can pull a cell's index below √ε∞.", "check_against_measurements": {"summary": "Against measurements on deposited films, at their measured densities, this method's mean error, and its root-mean-square error in a change, were: Young's modulus 15% high and 31% (9 cases, and 4 with no value); index 31% high and 76% (10 cases, and 7 with no value); dielectric constant κ 4% low and 23% (13 cases, and 1 with no value). Over amorphous materials of all sorts, they were 1% high and 2% for 50 bond lengths, and 1% high and 13% for 53 coordination numbers. The index did no better than predicting no change. No formation energy or thermal conductivity was compared.", "properties": {"Young's modulus": {"bar": "missed, with an error in a change of 31%, against a bar of 22% and 143% for predicting no change", "least_change_taken_as_resolved": "37%"}, "dielectric constant κ": {"bar": "missed, with an error in a change of 23%, against a bar of 15% and 40% for predicting no change", "least_change_taken_as_resolved": "27%"}, "mean bond length": {"bar": "missed, with an error in a change of 2.7% among films, against a bar of 2% and 22% for predicting no change", "least_change_taken_as_resolved": "4%"}, "mean coordination number": {"bar": "missed, with an error in a change of 13% (15% among films), against a bar of 10% and 69% for predicting no change", "least_change_taken_as_resolved": "17%"}}, "failed": {"refractive index": "an error in a change of 76%, against a bar of 3.5% and 18% for predicting no change"}}, "atoms_in_the_cell": {"C": 53, "Si": 47}, "density_g_per_cm3": 2.746, "youngs_modulus_gpa": 272.309, "mean_coordination": 3.86, "mean_bond_length_angstrom": 1.907, "formation_energy_ev_per_atom": 0.198, "pressure_gpa": -9.658, "bulk_modulus_gpa": 126.672, "shear_modulus_gpa": 119.254, "hse06_gap_between_levels_at_gamma_ev": 0.559, "failures": ["It gave no response to a field. Its gap in r²SCAN is under 0.25 eV, which is too narrow for a finite field."], "structure_from_the_learned_potential": {"cubic_cell_side_angstrom": 10.577, "positions_angstrom": {"C": [[5.719, 10.39, 3.248], [3.578, 8.749, 8.64], [7.016, 4.746, 9.271], [2.811, 5.767, 7.808], [3.41, 0.377, 1.314], [4.813, 6.175, 3.479], [5.643, 2.976, 0.695], [5.848, 9.33, 0.175], [9.795, 4.864, 8.748], [1.054, 2.109, 1.101], [0.574, 7.884, 9.378], [6.294, 1.651, 0.864], [7.402, 6.387, 4.57], [8.145, 8.494, 2.211], [10.426, 7.614, 3.87], [1.469, 0.313, 9.387], [1.596, 8.208, 6.445], [7.902, 9.324, 5.116], [2.163, 4.366, 7.406], [0.121, 2.401, 7.216], [0.558, 9.477, 1.579], [6.978, 5.72, 1.6], [2.682, 0.081, 6.604], [2.021, 5.799, 4.542], [4.239, 3.163, 0.526], [6.775, 9.655, 7.999], [10.37, 6.398, 2.961], [8.726, 0.815, 2.697], [10.269, 5.462, 5.841], [0.296, 10.525, 4.66], [5.45, 6.966, 8.641], [2.814, 8.886, 3.756], [8.783, 1.506, 5.565], [5.454, 1.593, 6.291], [2.644, 7.059, 1.43], [3.877, 7.154, 0.852], [4.988, 8.454, 5.785], [8.882, 10.388, 10.369], [4.941, 4.988, 6.146], [9.818, 10.067, 7.476], [10.211, 6.414, 1.516], [4.607, 1.091, 9.058], [10.164, 3.226, 3.889], [7.761, 4.076, 6.355], [2.783, 2.973, 7.864], [8.208, 7.473, 9.998], [7.815, 1.916, 8.52], [3.123, 2.394, 4.659], [6.803, 3.215, 3.842], [0.865, 2.892, 10.393], [8.754, 3.186, 0.746], [3.12, 2.501, 3.43], [8.378, 7.104, 7.391]], "Si": [[6.649, 5.089, 3.326], [7.463, 9.244, 9.773], [3.911, 10.066, 2.822], [0.836, 9.941, 6.376], [7.165, 6.505, 8.837], [4.663, 5.323, 8.11], [5.249, 8.507, 7.635], [9.228, 9.921, 1.572], [8.409, 7.918, 3.97], [0.873, 7.659, 0.744], [5.417, 6.843, 1.916], [4.16, 3.048, 9.162], [6.046, 3.391, 5.704], [8.256, 8.986, 6.967], [0.759, 6.941, 5.415], [6.082, 9.908, 5.034], [3.152, 9.021, 5.625], [5.003, 0.436, 0.194], [8.021, 3.782, 8.173], [3.027, 6.705, 3.287], [6.174, 0.962, 7.934], [1.287, 2.129, 8.75], [2.964, 2.287, 1.605], [8.085, 1.592, 10.372], [3.506, 1.761, 6.378], [0.28, 4.323, 7.271], [5.532, 6.622, 5.114], [4.61, 8.026, 9.987], [0.069, 1.87, 5.246], [2.121, 7.556, 8.159], [10.128, 4.09, 10.393], [9.87, 2.372, 2.185], [3.083, 10.491, 8.475], [10.474, 9.8, 9.191], [8.414, 3.116, 4.858], [0.273, 4.938, 4.115], [6.84, 1.438, 2.703], [6.319, 8.952, 1.974], [1.588, 0.288, 0.7], [8.426, 5.806, 6.044], [0.932, 9.238, 3.416], [9.606, 6.823, 8.849], [8.995, 0.13, 4.454], [7.057, 4.258, 0.446], [8.397, 6.946, 1.172], [9.171, 1.302, 7.34], [3.058, 5.14, 5.961]]}}, "structure_relaxed_by_dft": {"cubic_cell_side_angstrom": 10.577, "positions_angstrom": {"C": [[5.713, 10.36, 3.247], [3.587, 8.757, 8.639], [6.874, 4.806, 9.118], [2.873, 5.731, 7.868], [3.387, 0.352, 1.316], [4.828, 6.133, 3.474], [5.626, 2.964, 0.602], [5.852, 9.316, 0.188], [9.758, 4.851, 8.728], [1.032, 2.109, 1.117], [0.589, 7.877, 9.39], [6.272, 1.641, 0.905], [7.408, 6.372, 4.538], [8.143, 8.486, 2.202], [10.45, 7.626, 3.879], [1.452, 0.307, 9.389], [1.608, 8.207, 6.474], [7.929, 9.309, 5.105], [2.173, 4.36, 7.442], [0.118, 2.407, 7.208], [0.554, 9.487, 1.583], [6.946, 5.703, 1.547], [2.69, 0.078, 6.604], [2.037, 5.819, 4.58], [4.209, 3.17, 0.514], [6.787, 9.676, 7.991], [10.393, 6.397, 2.976], [8.712, 0.813, 2.695], [10.273, 5.464, 5.863], [0.303, 10.528, 4.662], [5.478, 7.005, 8.638], [2.825, 8.864, 3.762], [8.763, 1.503, 5.564], [5.438, 1.663, 6.332], [2.643, 7.072, 1.436], [3.874, 7.127, 0.835], [5.005, 8.428, 5.779], [8.881, 10.394, 10.365], [4.986, 5.009, 6.165], [9.821, 10.079, 7.471], [10.204, 6.432, 1.547], [4.578, 1.06, 9.062], [10.153, 3.228, 3.893], [7.769, 4.083, 6.332], [2.77, 2.95, 7.874], [8.24, 7.486, 9.995], [7.805, 1.946, 8.523], [3.117, 2.4, 4.704], [6.794, 3.201, 3.83], [0.87, 2.893, 10.384], [8.709, 3.2, 0.712], [3.138, 2.472, 3.468], [8.403, 7.131, 7.369]], "Si": [[6.6, 5.059, 3.293], [7.463, 9.254, 9.767], [3.889, 10.081, 2.839], [0.846, 9.95, 6.386], [7.195, 6.558, 8.799], [4.859, 5.24, 8.185], [5.251, 8.517, 7.634], [9.223, 9.927, 1.569], [8.4, 7.903, 3.953], [0.858, 7.7, 0.76], [5.421, 6.832, 1.907], [4.141, 3.033, 9.169], [6.042, 3.416, 5.711], [8.274, 9.001, 6.961], [0.767, 6.943, 5.444], [6.101, 9.843, 5.015], [3.159, 9.013, 5.639], [4.991, 0.419, 0.202], [8.038, 3.828, 8.153], [3.047, 6.732, 3.312], [6.169, 0.982, 7.943], [1.284, 2.13, 8.75], [2.955, 2.257, 1.635], [8.075, 1.602, 10.367], [3.513, 1.776, 6.423], [0.286, 4.328, 7.276], [5.558, 6.609, 5.118], [4.613, 8.011, 9.971], [0.048, 1.872, 5.247], [2.156, 7.529, 8.184], [10.126, 4.071, 10.366], [9.83, 2.376, 2.178], [3.072, 10.486, 8.484], [10.469, 9.797, 9.187], [8.404, 3.117, 4.851], [0.292, 4.922, 4.153], [6.827, 1.438, 2.71], [6.332, 8.953, 1.989], [1.564, 0.287, 0.7], [8.429, 5.811, 6.031], [0.938, 9.239, 3.419], [9.624, 6.824, 8.848], [8.996, 0.131, 4.45], [7.002, 4.276, 0.307], [8.394, 6.93, 1.161], [9.157, 1.316, 7.344], [3.093, 5.185, 6.035]]}}, "run_times": ["melt and quenches on learned NEPs in LAMMPS, and an anneal on PET-MAD-S 1.6, 6 runs (100 atoms): 4,936 to 5,746 s each on 4 vCPUs (AMD EPYC).", "r²SCAN+rVV10 relaxation in VASP, 5 runs (100 atoms): 515 to 821 s each on 16 vCPUs (AMD EPYC).", "a step, with no result, 3 runs: 54 to 62 s each on 16 vCPUs (AMD EPYC, Intel Xeon).", "r²SCAN+rVV10 elastic constants in VASP, 5 runs (100 atoms): 575 to 964 s each on 16 vCPUs (AMD EPYC).", "HSE06 levels in VASP, 3 runs (100 atoms): 99 to 679 s each on 16 vCPUs (AMD EPYC).", "r²SCAN optical spectrum in VASP, 3 runs (100 atoms): 571 to 1,218 s each on 16 vCPUs (AMD EPYC)."]}